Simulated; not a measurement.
{"formula": "Zn2Mn(PO4)2", "space_group": "P2_1/c", "property": "Bader charges", "method": {"name": "r²SCAN+U (U = 1.7 eV on Mn), with Bader's analysis of the density", "program": "our DFT code", "known_error": "In our tests on over 100 crystals, our DFT code's and VASP's mean charges of an element differed by 0.01 e in the median, and by about 0.3 e at most, in perchlorates, where our DFT code's match a calculation with all the electrons."}, "notes": ["Sites are numbered by element in the order of the structure's list, and are given only where an element's atoms differ by 0.05 e or more.", "A Bader charge is not an oxidation state: in a salt it's usually smaller, and in an alloy it also counts how the atoms share the space.", "Our own script averages the atoms' charges, and gives any maximum of the density on a bond between two like atoms of a non-metal or metalloid to those atoms.", "The remaining notes are on the crystal's structure and ground state.", "In our tests on oxides of divalent Mn or Ni, the gap in r²SCAN with a U was mostly too narrow, by up to 1.8 eV.", "r²SCAN+U can choose the wrong magnetic order, or give one to a crystal that really has none."], "values": {"mean_charges_e": {"Zn": 1.42, "Mn": 1.62, "P": 3.88, "O": -1.53}, "charges_of_unlike_sites_e": {"O1": -1.52, "O2": -1.5, "O3": -1.56, "O4": -1.53}, "mean_basin_volumes_Å3": {"Zn": 10.6, "Mn": 10.3, "P": 2.8, "O": 15.5}}, "structure": {"cell": {"a": 5.058, "b": 8.61, "c": 8.758, "beta": 120.45}, "sites": [["Zn", "4e", 0.0442, 0.134, 0.6208], ["Mn", "2a", 0, 0, 0], ["P", "4e", 0.3342, 0.6949, 0.3011], ["O", "4e", 0.1759, 0.6433, 0.7461], ["O", "4e", 0.1804, 0.5835, 0.1396], ["O", "4e", 0.2886, 0.6365, 0.45], ["O", "4e", 0.3231, 0.2038, 0.1392]], "relaxed_in": "r²SCAN+U (U = 1.7 eV on Mn)", "starting_structure": "a guess, made by putting other elements into another crystal's structure, and relaxing or resizing it with learned potentials"}, "ground_state": {"method": "r²SCAN+U", "program": "our DFT code", "energy_above_hull_meV_per_atom": 0, "magnetic_order": "antiferromagnetic"}, "notes_on_the_results": {"notes": ["The basins leave out 2% of the cell, where the density is under 0.001 electrons per bohr³."]}, "run_times": {"this_property": ["Our DFT code, r²SCAN+U single point with Bader charges (26 atoms, 120 k-points, spin-polarised): 59 s on 16 vCPUs (AMD EPYC)."]}}